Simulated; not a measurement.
{"formula": "Sc6Ag3Zn", "space_group": "P2_1/m", "property": "Bader charges", "method": {"name": "r²SCAN, with Bader's analysis of the density", "program": "our DFT code", "known_error": "In our tests on over 100 crystals, our DFT code's and VASP's mean charges of an element differed by 0.01 e in the median, and by about 0.3 e at most, in perchlorates, where our DFT code's match a calculation with all the electrons."}, "notes": ["Sites are numbered by element in the order of the structure's list, and are given only where an element's atoms differ by 0.05 e or more.", "A Bader charge is not an oxidation state: in a salt it's usually smaller, and in an alloy it also counts how the atoms share the space.", "Our own script averages the atoms' charges, and gives any maximum of the density on a bond between two like atoms of a non-metal or metalloid to those atoms.", "Electrons between the atoms, as in an electride, count as an atom's unless the density has a maximum there."], "structure": {"cell": {"a": 8.268, "b": 4.884, "c": 10.778, "beta": 109.72}, "sites": [["Sc", "2e", 0.0141, 0.25, 0.4043], ["Sc", "2e", 0.2549, 0.25, 0.0067], ["Sc", "2e", 0.3791, 0.25, 0.3454], ["Sc", "2e", 0.3791, 0.25, 0.6291], ["Sc", "2e", 0.6481, 0.25, 0.1747], ["Sc", "2e", 0.835, 0.25, 0.8197], ["Ag", "2e", 0.1108, 0.25, 0.7268], ["Ag", "2e", 0.7319, 0.25, 0.5307], ["Ag", "2e", 0.9667, 0.25, 0.1213], ["Zn", "2e", 0.5503, 0.25, 0.8984]], "relaxed_in": "r²SCAN", "starting_structure": "a calculated one from the Alexandria database"}, "values": {"mean_charges_e": {"Sc": 1.34, "Ag": -1.99, "Zn": -2.09}, "charges_of_unlike_sites_e": {"Sc1": 1.44, "Sc2": 1.43, "Sc3": 1.15, "Sc4": 1.28, "Sc5": 1.35, "Sc6": 1.41, "Ag1": -1.69, "Ag2": -2.46, "Ag3": -1.81}, "mean_basin_volumes_Å3": {"Sc": 13.6, "Ag": 31.1, "Zn": 30.0}}, "ground_state": {"method": "r²SCAN", "program": "our DFT code", "energy_above_hull_meV_per_atom": 51, "magnetic_order": "none"}, "run_times": {"this_property": ["Our DFT code, r²SCAN single point with Bader charges (20 atoms, 200 k-points): 42 s on 16 vCPUs (Intel Xeon)."]}}